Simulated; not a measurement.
{"formula": "LaRu2Ge2B", "space_group": "P4/mmm", "property": "Mössbauer parameters", "of": {"nucleus": "99Ru"}, "method": {"name": "r²SCAN", "program": "dft", "known_error": "In our tests its isomer shifts missed 11 measured ones by 0.06 mm/s on average, of a range of 1.9."}, "notes": ["The parameters are for atoms at rest. Velocities are for the γ ray of 89.4 keV. The coupling is eQVzz, for the excited level's tabulated quadrupole moment Q of +231 mb (Stone, IAEA, INDC(NDS)-0833, 2021).", "The isomer shift is against Ru metal, from the density at the nucleus by a straight line that is fitted to the measured shifts of 11 sites. Four of those are complex ions, which we calculated in salts of our own choice. We haven't compared this nucleus's calculated couplings with measured ones."], "values": {"sites": {"Ru": {"isomer_shift_mm_per_s": -0.43, "quadrupole_coupling_mm_per_s": 0.36, "Vzz_1e21_V_per_m2": 4.7, "asymmetry": 0.17, "Vzz_axis": "at right angles to c"}}}, "structure": {"cell": {"a": 4.182, "c": 5.617}, "sites": [["La", "1a", 0, 0, 0], ["Ru", "2e", 0, 0.5, 0.5], ["Ge", "2h", 0.5, 0.5, 0.228], ["B", "1b", 0, 0, 0.5]], "relaxed_in": "r²SCAN", "starting_structure": "a calculated one from the Alexandria database"}, "ground_state": {"method": "r²SCAN", "program": "dft", "energy_above_hull_meV_per_atom": 69, "magnetic_order": "none"}, "notes_on_the_results": {"notes": ["By Löwdin's projections, Ru's d orbitals hold 7.34 electrons, and dxy + dx²−y² − (dxz + dyz)/2 − dz² is +0.02, with z along the axis of Vzz. These counts move charge from anions to cations, so they compare only between sites with like neighbours, and to about 0.03 electron. A positive imbalance makes Vzz more positive, but uneven p orbitals, which aren't counted, often outweigh it."]}, "run_times": {"this_property": ["r²SCAN single point with electric field gradients (6 atoms, 3,920 k-points): 10 s on 16 vCPUs (AMD EPYC).", "r²SCAN single point with electric field gradients (6 atoms, 1,936 k-points): 19 s on 4 vCPUs (AMD EPYC).", "r²SCAN single point (6 atoms, 864 k-points): 15 s on 4 vCPUs (AMD EPYC).", "Together these used 4.9 vCPU-minutes."]}}